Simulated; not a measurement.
{"formula": "Sr3Ga2N4", "space_group": "C2/c", "property": "Seebeck coefficient against doping and temperature", "of": {"carriers": "holes"}, "method": {"name": "Boltzmann equation at a constant relaxation time, on r²SCAN's bands with spin–orbit coupling", "program": "The DFT code and BoltzTraP2 26.3.1", "known_error": "In our only tests with gaps over 1 eV in r²SCAN, on three oxides and TiCoSb, whose gaps reach 2.2 eV, it fell short of all 14 measured coefficients, typically by a third."}, "notes": ["BoltzTraP2 interpolated the bands from 171 k-points that symmetry leaves distinct, and misses further points near the edges by about 3 meV.", "Each mass is that of one parabolic band with as many holes and the same conductivity or Seebeck coefficient.", "The values without an axis are for grains of all orientations side by side. In so low a symmetry the axes are the conductivity's principal ones, which are found anew at each doping and temperature.", "While one sign of carrier conducts, the coefficient depends on how the relaxation time changes with energy, and not on its length. The second set of values has scattering in proportion to the density of states, which in doped crystals missed measurements by more, nearly always falling short, and sometimes had the wrong sign.", "Doping only moves the Fermi level in the static crystal's bands, which is crude at 10²¹ per cm³. Phonon drag and polarons are left out, and whether the crystal can be so doped or so heated isn't calculated.", "The remaining notes are on the crystal's structure and ground state.", "The gap in r²SCAN is typically 20 to 30% too narrow, by our tests."], "caution": "Some of these results are doubtful; see the notes after them.", "values": {"net_doping_per_cm3": [1e+18, 1e+19, 1e+20, 1e+21], "seebeck_coefficient_microvolt_per_K": {"300 K": [535, 339, 163, 47], "600 K": [647, 449, 258, 107], "900 K": [722, 524, 330, 159]}, "seebeck_coefficient_with_scattering_by_density_of_states_microvolt_per_K": {"300 K": [458, 264, 95, -11], "600 K": [564, 366, 176, 20], "900 K": [632, 434, 239, 63]}, "seebeck_coefficient_by_axis_microvolt_per_K": {"best conducting": {"300 K": [531, 336, 158, 40], "600 K": [636, 439, 247, 89], "900 K": [703, 505, 310, 135]}, "second": {"300 K": [551, 356, 182, 67], "600 K": [678, 480, 290, 136], "900 K": [758, 560, 365, 191]}, "third": {"300 K": [545, 349, 174, 64], "600 K": [681, 483, 294, 161], "900 K": [779, 581, 387, 220]}}, "conductivity_over_relaxation_time_1e18_per_ohm_m_s": {"300 K": [0.03, 0.29, 2.6, 15], "600 K": [0.02, 0.2, 1.9, 13], "900 K": [0.014, 0.13, 1.3, 10]}, "conductivity_over_relaxation_time_by_axis_1e18_per_ohm_m_s": {"best conducting": {"300 K": [0.07, 0.69, 6.1, 32], "600 K": [0.045, 0.45, 4.2, 26], "900 K": [0.028, 0.28, 2.7, 19]}, "second": {"300 K": [0.01, 0.1, 0.97, 8.0], "600 K": [0.0085, 0.085, 0.83, 6.8], "900 K": [0.0067, 0.067, 0.66, 5.7]}, "third": {"300 K": [0.0083, 0.083, 0.77, 5.4], "600 K": [0.0066, 0.065, 0.63, 5.2], "900 K": [0.0055, 0.055, 0.54, 4.9]}}, "fermi_level_below_the_valence_band_top_eV": {"300 K": [-0.1, -0.03, 0.04, 0.18], "600 K": [-0.26, -0.14, -0.02, 0.14], "900 K": [-0.47, -0.29, -0.11, 0.1]}, "conductivity_mass_in_electron_masses": {"300 K": [0.95, 0.96, 1.1, 1.8], "600 K": [1.4, 1.4, 1.5, 2.2], "900 K": [2.1, 2.1, 2.2, 2.8]}, "seebeck_mass_in_electron_masses": {"300 K": [1.4, 1.4, 1.5, 1.6], "600 K": [1.6, 1.6, 1.7, 2.0], "900 K": [2.0, 2.0, 2.0, 2.2]}, "highest_power_factor_over_relaxation_time_1e10_W_per_m_K2_s": {"300 K": 7.1, "600 K": 16, "900 K": 25}, "doping_at_that_power_factor_per_cm3": {"300 K": 1e+20, "600 K": 4e+20, "900 K": 1e+21}, "seebeck_coefficient_at_that_power_factor_microvolt_per_K": {"300 K": 139, "600 K": 159, "900 K": 159}, "gap_of_these_bands_eV": 2.15}, "structure": {"cell": {"a": 11.239, "b": 8.712, "c": 5.76, "beta": 92.54}, "sites": [["Sr", "4e", 0, 0.1023, 0.25], ["Sr", "8f", 0.121, 0.3637, 0.5571], ["Ga", "8f", 0.2055, 0.1184, 0.9175], ["N", "8f", 0.1245, 0.3171, 0.0195], ["N", "8f", 0.1652, 0.073, 0.5866]], "relaxed_in": "r²SCAN", "starting_structure": "a calculated one from the Alexandria database"}, "ground_state": {"method": "r²SCAN", "program": "dft", "energy_above_hull_meV_per_atom": 12, "magnetic_order": "none"}, "notes_on_the_results": {"notes": ["The bands have a gap of 2.15 eV, against a gap of 2.15 eV without spin–orbit coupling.", "Within 0.3 eV of their top, the valence bands have maxima at Γ (one valley), at Γ (one valley, 0.25 eV lower), at the zone-boundary point k = (1, 0, 0) (one valley, 0.28 eV lower) and at Γ (one valley, 0.30 eV lower). Here k is in the reciprocal axes of the conventional cell. Valleys with a barrier of under 15 meV between them count as one.", "The highest power factor is sought among the dopings of 10¹⁷ to 10²¹ per cm³ that give the coefficient the carriers' own sign, and leave the Fermi level within 0.5 eV of the gap. At 900 K it is still rising at one of those limits.", "The remaining notes are on the crystal's structure and ground state.", "The crystal lies 12 meV per atom above another structure of this formula, one from the Materials Project in space group Pnna."]}, "run_times": {"this_property": ["r²SCAN+SOC single point with band energies, 3 runs (18 atoms, 30 k-points): from 30 s (bands at 44 k-points) to 61 s (bands at 93 k-points) on 16 vCPUs (Intel Xeon), summing to 2.5 min.", "BoltzTraP2, band interpolation and Boltzmann transport (18 atoms, 15 bands, 171 irreducible k-points): 6 s on 4 vCPUs (AMD EPYC).", "BoltzTraP2, band interpolation and search for valleys (18 atoms, 15 bands, 171 irreducible k-points): 3 s on 4 vCPUs (AMD EPYC).", "Together these used 40 vCPU-minutes."]}}